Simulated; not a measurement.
{"formula": "Y5Cu4Ag", "space_group": "P4/mmm", "property": "orbital make-up of the electronic states", "method": {"name": "r²SCAN, with Löwdin's projections of the states", "program": "our DFT code", "known_error": "In our tests on 61 crystals, our DFT code and VASP agreed within 0.05 eV on a centre and 1 point on a share nine times in ten, but another choice of orbitals often changes a share by 10 to 60% of itself, and typically moves a centre by 0.1 eV, or by 0.3 for an early metal's d and 0.7 for a metal's p."}, "notes": ["Our DFT code projects the states on free atoms' orbitals, made orthogonal by Löwdin's method, and our own script averages over energy, so counts and shares are approximate.", "A shell's centre is the mean energy of the middle 80% of its filled states, over all its element's atoms, and its marks are the means around their 10% and 90% points. Its count includes its share of the bonds, so a formally empty shell has one too.", "Energies are from the Fermi level, and states are counted down to −12 eV, or −17 for Y 4d. A shell may have gaps between its marks, so its centre is a mean and needn't be a level. Weight in a distant band can pull a mark far out, and the centre too.", "Densities of states are of both spins, and are converged to about 5%, except beside narrow peaks and in dips. Those at the Fermi level are averaged over about 0.1 eV, so beside a steep edge they take in its tail.", "The rest of the states lies in shells that aren't named, such as most elements' outer s, or in no orbital, as between the atoms. Most metals' empty p shells aren't projected on, so their neighbours' counts and shares take in part of that weight.", "The d shell of Y is wide enough to take in part of the neighbours' states, so its weight in the filled states and at the Fermi level can be too high."], "values": {"filled_shells": {"Y 4d": {"electrons_per_atom": 2.2, "centre_eV": -1.94, "lower_mark_eV": -4.2, "upper_mark_eV": -0.3}, "Cu 3d": {"electrons_per_atom": 9.7, "centre_eV": -3.14, "lower_mark_eV": -3.5, "upper_mark_eV": -2.7}, "Ag 4d": {"electrons_per_atom": 9.7, "centre_eV": -5.3, "lower_mark_eV": -5.6, "upper_mark_eV": -4.7}}, "states_at_the_fermi_level_per_eV_per_atom": 0.54, "mean_states_per_eV_per_atom_in_ranges_from_the_fermi_level": {"−1.5 to 0 eV": 0.59, "−0.3 to 0 eV": 0.59, "0 to 0.3 eV": 0.56, "0 to 1.5 eV": 0.73}, "shares_at_the_fermi_level_percent": {"Y 4d": 66, "Cu 3d": 7, "Ag 4d": 1, "the rest": 26}, "states_at_the_fermi_level_per_eV_per_atom_of_its_element": {"Y 4d": 0.72, "Cu 3d": 0.093, "Ag 4d": 0.05}}, "structure": {"cell": {"a": 3.491, "c": 17.539}, "sites": [["Y", "1a", 0, 0, 0], ["Y", "2g", 0, 0, 0.196], ["Y", "2g", 0, 0, 0.3912], ["Cu", "2h", 0.5, 0.5, 0.0978], ["Cu", "2h", 0.5, 0.5, 0.2946], ["Ag", "1d", 0.5, 0.5, 0.5]], "relaxed_in": "r²SCAN", "starting_structure": "a calculated one from the Alexandria database"}, "ground_state": {"method": "r²SCAN", "program": "our DFT code", "energy_above_hull_meV_per_atom": 19, "magnetic_order": "none"}, "notes_on_the_results": {"notes": ["Within 1.5 eV of the Fermi level the density of states, per eV and atom and averaged over about 0.1 eV, is highest (1.78) at +0.70 eV. It stays above half of that from +0.48 to +0.88 eV. Within 1.5 eV of the Fermi level it is lowest (0.12) at +1.20 eV."]}, "run_times": {"this_property": ["Our DFT code, r²SCAN single point with density of states (10 atoms, 300 k-points, 1,444-point k-mesh for the density of states): 19 s on 16 vCPUs (AMD EPYC)."]}}